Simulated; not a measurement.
{"formula": "Co0.5Ru1.5MnSn", "space_group": "Fm-3m", "property": "random alloy", "of": {"alloy": "(Co1-xRux)2MnSn", "x": 0.75}, "method": {"name": "r²SCAN on a special quasirandom cell of 64 atoms, at 0 K and without the entropy of mixing", "program": "The DFT code, and icet 4.0 for the arrangement", "known_error": "We have no test on such alloys, and in our tests on eight alloys of two metals, the mixing energy missed the measured or fitted one by 17 meV per atom on average, and by 48 in Cu–Au."}, "notes": ["In our tests on metals, r²SCAN made strong magnets' moments 14% too large on average, and gave moments to many that have no magnetic order, which can also shift a mixing energy.", "The distances are means over each shared site's 8 nearest atoms.", "r²SCAN puts the magnetic metals Cr, Fe and Co too low in energy beside many of their compounds, so one that has been made can seem unstable, most of all where that element is among its competing phases. In our tests, the formation energies of CoSb, Co₂P, Zr₂Co, HfCo₂, FeGe, FeSi and Cr₃Si lay about 0.1 to 0.2 eV per atom above measured ones, but those of Pt's alloys with Cr or Fe (CrPt₃, FePt, FePt₃ and Fe₃Pt) lay about as far below. r²SCAN puts grey tin, the reference for Sn, about 0.1 eV per atom too far below white tin, the metal (against the real difference in Mehl et al., arXiv:2010.07168). So a metal's formation energy can be about 0.1 eV too high for each Sn atom, as our fit to measured intermetallics also finds, with a wide scatter. That changes its energy above the hull only where elemental Sn is a competing phase."], "structure": {"cell": {"a": 6.173}, "sites": [[{"Co": 0.25, "Ru": 0.75}, "8c", 0.25, 0.25, 0.25], ["Mn", "4a", 0, 0, 0], ["Sn", "4b", 0.5, 0.5, 0.5]], "relaxed_in": "r²SCAN", "starting_structure": "one between the relaxed Co2MnSn and Ru2MnSn, both begun in the structure of Co2MnSn, which is a measured one from the Crystallography Open Database"}, "values": {"mixing_energy_meV_per_atom": 17.4, "interaction_parameter_eV_per_shared_site": 0.186, "formation_energy_eV_per_atom": -0.18, "net_spin_moment_μB_per_atom": null, "mean_sizes_of_spin_moments_in_atomic_spheres_μB": {"Ru": 0.11, "Co": 1.42, "Mn": 3.67}, "density_g_per_cm3": 10.02, "volume_Å3_per_atom": 14.7, "volume_above_vegards_law_percent": 1.5, "mean_nearest_neighbour_distances_Å": {"Co–Mn": 2.66, "Co–Sn": 2.65, "Ru–Mn": 2.68, "Ru–Sn": 2.68}}, "ground_state": {"method": "r²SCAN", "program": "dft", "energy_above_hull_meV_per_atom": 22}, "notes_on_the_results": {"notes": ["Among measured and predicted phases the hull is of Ru2MnSn (Fm-3m), MnCo2 (Cmmm), Ru3Sn7 (Im-3m) and Mn2Co (I4/mmm), and lies 5 meV per atom below the end members in this structure, from which the mixing energy is taken.", "The mixing energy takes the end members on the cell's own k-points, and would be 17.4 meV per atom with them on their usual meshes. In our tests on small cells of metals, the k-points left errors of up to 4 meV per atom in the mixing energy.", "The cell's spins were started in the antiferromagnetic order that was found for Ru2MnSn. Another cell, which was started in Co2MnSn's order, gave a mixing energy of 28.5 meV per atom, at x = 0.75. No other start was tried, so a lower state may exist, and a real alloy's spins may be disordered. The mixing energy is taken from each end member's own lowest state, which for Co2MnSn is ferromagnetic.", "Ru2MnSn has no spin on some or all of the sites of Co, whose spins were started all parallel, which needn't be their own order.", "Of its spins, 3 of the 8 on Co ended reversed.", "The cell's net moment of 0.03 μB per atom doesn't count as a value, since it depends on how this one arrangement shares the atoms between the two directions of spin.", "The structure is the supercell's average, in Co2MnSn's symmetry, and the atoms lie up to 0.08 Å from its sites. A learned potential took the relaxation's first steps, and DFT finished it.", "The formation energy is relative to hcp Ru, ferromagnetic fcc Co (lower in r²SCAN than its usual form), antiferromagnetic δ-Mn (lower in r²SCAN than its usual form) and grey Sn."]}, "run_times": {"this_property": ["r²SCAN single point, 10 runs (spin-polarised): from 4 s (4 atoms, 6×6×6 k-mesh) to 51 s (8 atoms, 864 k-points) on 4 vCPUs, summing to 3.0 min.", "r²SCAN relaxation, 4 runs (spin-polarised): from 6 s (4 atoms, 9×9×9 k-mesh, 4 steps) to 2.0 min (8 atoms, 392 k-points, 9 steps) on 4 vCPUs, summing to 2.9 min.", "r²SCAN relaxation (16 atoms, 200 k-points, spin-polarised, 5 steps): 18 s on 16 vCPUs (AMD EPYC).", "r²SCAN single point, 2 runs (spin-polarised, light settings): 29 s (4 atoms, 1,024 k-points) and 2.6 min (8 atoms, 512 k-points) on 4 vCPUs (Intel Xeon).", "r²SCAN single point with band energies (4 atoms, 16×16×16 k-mesh, bands at 145 k-points, spin-polarised): 16 s on 4 vCPUs (Intel Xeon 6975P-C).", "r²SCAN single point with density of states (4 atoms, 14×14×14 k-mesh, spin-polarised): 5 s on 16 vCPUs (AMD EPYC).", "r²SCAN+SOC single point with density of states (4 atoms, 14×14×14 k-mesh): 2.7 min on 4 vCPUs (AMD EPYC 9R45).", "The learned potential PET-OMat, first guess at the structure, which DFT may not use (4 atoms): 6 s on 4 vCPUs (Intel Xeon).", "r²SCAN single point, 6 runs (spin-polarised): from 3 s (4 atoms, 9×9×9 k-mesh, light settings) to 20 s (8 atoms, 512 k-points, light settings) on 4 vCPUs, summing to 56 s.", "r²SCAN single point, 6 runs (spin-polarised): from 8 s (8 atoms, 864 k-points) to 12 min (64 atoms, 100 k-points) on 16 vCPUs, summing to 26 min.", "r²SCAN relaxation (4 atoms, 9×9×9 k-mesh, spin-polarised, 4 steps): 9 s on 4 vCPUs (Intel Xeon).", "r²SCAN relaxation, 4 runs (spin-polarised): from 8 s (4 atoms, 15×15×15 k-mesh, 4 steps) to 13 min (64 atoms, 48 k-points, 5 steps) on 16 vCPUs (AMD EPYC), summing to 20 min.", "r²SCAN single point with band energies (8 atoms, 864 k-points, bands at 180 k-points, spin-polarised): 14 s on 16 vCPUs (AMD EPYC).", "The learned potential PET-OMat, relaxations of the shaken end members, with the choice of their supercell, 2 runs (64 atoms): 17 to 18 s each on 4 vCPUs (Intel Xeon).", "icet and the learned potential PET-OMat, search for a special quasirandom structure, and its relaxation to start DFT from, 2 runs (64 atoms): 17 to 19 s each on 4 vCPUs (Intel Xeon).", "Together these used 13 vCPU-hours.", "Of these, the runs added for a random alloy's supercell (methods run: r²SCAN, a learned potential) used 13 vCPU-hours.", "A calculation may also rest on runs that weren't added for it.", "Its runs, timed or not, include those on its pure end members."]}}